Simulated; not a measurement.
{"formula": "Ag2InGaSe4", "space_group": "I-4", "property": "relaxed structure and formation energy", "method": {"name": "r²SCAN+rVV10", "program": "dft", "known_error": "On compounds with a large volume per atom in our tests, it missed measured formation enthalpies by 0.06 eV per atom and volumes by 1.7% on average. Its competing phases and elements may have used any of our builds. Put on one zero, their energies agreed within 0.13 meV per atom in nine of ten, but about one magnetic run in fifty ended in another state."}, "notes": ["A learned potential took the relaxation's first steps, and DFT finished it. No distortion of lower symmetry was looked for, except any that an order of spins or orbitals brings, so the crystal may be unstable against one.", "The hull is built from a list of measured and predicted phases of these elements, in the same method. Most of those were relaxed by a learned potential and then loosely by DFT, which in a few left the potential's cell as it was.", "In our tests the cohesive energies of 22 transition metals missed by 0.4 eV per atom on average, and a compound carries its elements' errors in proportion.", "A label such as Ag1 counts that element's sites, in the structure's order.", "The formation energy is relative to fcc Ag, fcc In, α-Ga and trigonal Se.", "Our list of phases has no other structure of this formula, so none was compared.", "The relaxed crystal is itself among the listed phases, one from the Materials Project.", "r²SCAN+rVV10 puts Cu's and Ag's filled d levels too high, so such a compound's gap is typically 0.6 to 1.1 eV too narrow, and can close."], "caution": "Some of these results are doubtful; see the notes after them.", "structure": {"cell": {"a": 6.048, "c": 11.377}, "sites": [["Ag", "2a", 0, 0, 0], ["Ag", "2c", 0, 0.5, 0.25], ["In", "2b", 0, 0, 0.5], ["Ga", "2d", 0, 0.5, 0.75], ["Se", "8g", 0.2316, 0.2643, 0.6312]], "relaxed_in": "r²SCAN+rVV10", "before_relaxation": {"source": "a calculated one from the Materials Project", "space_group": "I-4", "cell": {"a": 6.129, "c": 11.664}, "sites": [["Ag", "2a", 0, 0, 0], ["Ag", "2c", 0, 0.5, 0.25], ["In", "2b", 0, 0, 0.5], ["Ga", "2d", 0, 0.5, 0.75], ["Se", "8g", 0.2333, 0.264, 0.6313]]}}, "values": {"formation_energy_eV_per_atom": -0.506, "energy_above_hull_meV_per_atom": 1, "cohesive_energy_eV_per_atom": 3.36, "band_gap_eV": 0.61, "gap_is_direct": true, "least_direct_gap_eV": 0.61, "density_g_per_cm3": 5.71, "volume_Å3_per_atom": 26.01, "magnetic_order": "none", "dimensions_of_bonding": 3, "is_polar": false, "nearest_neighbours_Å": {"Ga–Se": 2.41, "In–Se": 2.6, "Ag–Se": 2.63}, "neighbours": {"Ag1": "4 Se at 2.63 Å [AgSe₄ tetrahedron]", "Ag2": "4 Se at 2.65 Å [AgSe₄ tetrahedron, angles 105 to 119°]", "In": "4 Se at 2.60 Å [InSe₄ tetrahedron]", "Ga": "4 Se at 2.41 Å [GaSe₄ tetrahedron]", "Se": "1 Ga at 2.41 Å, 1 In at 2.60 Å and 2 Ag at 2.63 and 2.65 Å"}, "lowest_mixture_of_other_formulas": [{"formula": "AgGaSe2", "space_group": "I-42d", "share_of_atoms": 0.5, "formation_energy_eV_per_atom": -0.515, "structure_is_from": "the Materials Project"}, {"formula": "AgInSe2", "space_group": "I-42d", "share_of_atoms": 0.5, "formation_energy_eV_per_atom": -0.499, "structure_is_from": "the Materials Project"}], "energy_above_that_mixture_meV_per_atom": 1}, "measured": ["Measured on AgGa0.5In0.5Se2 (alloy, I-42d): band gap 1.4 eV (optical transmission edge)."], "notes_on_the_results": {"notes": ["With a gap as narrow as this crystal's, r²SCAN+rVV10 can put the wrong valley lowest, as it does in Ge.", "Through its 4 Se, each Ag shares corners with 4 Ag (Ag–Se–Ag 104°), 4 In and 4 Ga. Through its 4 Se, In shares corners with 8 Ag and 4 Ga. Through its 4 Se, Ga shares corners with 8 Ag and 4 In.", "No moments survive from a start with parallel spins.", "The band gap is direct, at Γ."]}, "run_times": {"relaxation_and_ground_state": ["The learned potential PET-MAD, first guess at the structure, which DFT may not use (8 atoms): 14 s on 4 vCPUs (AMD EPYC).", "r²SCAN+rVV10 single point, 3 runs (8 atoms): from 10 s (4×4×4 k-mesh, spin-polarised) to 11 s (6×6×6 k-mesh) on 4 vCPUs, summing to 31 s.", "r²SCAN+rVV10 relaxation (8 atoms, 5×5×5 k-mesh, 5 steps): 39 s on 4 vCPUs (Intel Xeon Platinum 8375C).", "r²SCAN+rVV10 single point with band energies (8 atoms, 5×5×5 k-mesh, bands at 97 k-points): 11 s on 16 vCPUs (AMD EPYC).", "r²SCAN+rVV10 single point with band energies (8 atoms, 5×5×5 k-mesh, bands at 3 k-points): 8 s on 4 vCPUs (AMD EPYC).", "Together these used 9.1 vCPU-minutes."]}}